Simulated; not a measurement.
{"formula": "CaYCuS3", "space_group": "Pnma", "property": "effective masses", "method": {"name": "r²SCAN without spin–orbit coupling or phonons, as the bare bands' conductivity masses, averaged over each edge's carriers at 300 K", "program": "The DFT code and BoltzTraP2 26.3.1", "known_error": "In our tests against HSE06 with spin–orbit coupling, r²SCAN's mean masses were 8% off for the electrons of 12 semiconductors and 13% off for the holes of nine, which were mostly too light."}, "notes": ["A carrier's mass is the harmonic mean over directions.", "The distance to the next band is the least at one k-point, among the states within 0.1 eV of the edge.", "The remaining notes are on the crystal's structure and ground state.", "r²SCAN puts Cu's and Ag's filled d levels too high, so such a compound's gap is typically 0.6 to 1.1 eV too narrow, and can close."], "caution": "The crystal's structure or ground state is in some doubt; see the notes after the results.", "values": {"electron_mass_mₑ": 0.71, "electron_masses_by_direction_mₑ": {"along b": 0.34, "along a": 1.0, "along c": 2.7}, "electron_density_of_states_mass_mₑ": 0.94, "effective_density_of_conduction_states_at_300_K_per_cm3": 2.3e+19, "conduction_bottom_at": "Γ", "distance_to_the_next_conduction_band_eV": 0.03, "hole_mass_mₑ": 1.3, "hole_masses_by_direction_mₑ": {"along b": 0.48, "along c": 9.6, "along a": 15}, "hole_density_of_states_mass_mₑ": 2.6, "effective_density_of_valence_states_at_300_K_per_cm3": 1e+20, "valence_top_at": "Γ", "distance_to_the_next_valence_band_eV": 0.0}, "structure": {"cell": {"a": 12.805, "b": 3.83, "c": 10.418}, "sites": [["Ca", "4c", 0.2205, 0.25, 0.0436], ["Y", "4c", 0.0107, 0.25, 0.3275], ["Cu", "4c", 0.4961, 0.25, 0.5848], ["S", "4c", 0.1144, 0.25, 0.5605], ["S", "4c", 0.3613, 0.25, 0.7342], ["S", "4c", 0.3941, 0.25, 0.3908]], "relaxed_in": "r²SCAN", "starting_structure": "a calculated one from the Open Quantum Materials Database"}, "ground_state": {"method": "r²SCAN", "program": "dft", "energy_above_hull_meV_per_atom": 20, "magnetic_order": "none"}, "notes_on_the_results": {"notes": ["The remaining notes are on the crystal's structure and ground state.", "The crystal lies 20 meV per atom above another structure of this formula, one from OQMD in space group Pnma too but with its atoms arranged differently."]}, "run_times": {"this_property": ["r²SCAN single point with band energies, 6 runs (24 atoms, 20 k-points): from 12 s (bands at 30 k-points) to 44 s (bands at 320 k-points) on 16 vCPUs (AMD EPYC), summing to 2.9 min.", "BoltzTraP2, band interpolation and Boltzmann transport (24 atoms, 7 bands, 491 irreducible k-points): 10 s on 4 vCPUs (AMD EPYC).", "Together these used 46 vCPU-minutes."]}}